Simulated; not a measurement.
{"formula": "CsLiPaTe4", "space_group": "P2_1/m", "property": "plasma frequency and Fermi velocity", "method": {"name": "r²SCAN+rVV10", "program": "The DFT code and BoltzTraP2 26.3.1", "known_error": "In our tests on 28 metals, its plasma frequencies missed the measured ones by 13% in the median and were mostly too high, most of all in the magnets Fe and FeSn, at 1.7 and 2.6 times the measured."}, "notes": ["BoltzTraP2 interpolated the bands from 351 irreducible k-points. The sums over the Fermi surface are at 300 K, without spin–orbit coupling. The plasma frequency is Drude's, unscreened. All electrons are taken to have one mean free path λ, which isn't calculated. Correlations that make electrons heavier are left out.", "In reality an actinide's 5f bands are much changed by spin–orbit coupling and by correlation, which are left out, so these figures are only a rough guide wherever those bands reach the Fermi level.", "The remaining notes are on the crystal's structure and ground state.", "Few compounds of Pa have been made, so a missing competing phase is likelier than usual.", "DFT can miss strong correlation in the 5f bands of protactinium, so the real states at the Fermi level may be quite different."], "caution": "Some of these results are doubtful; see the notes after them.", "values": {"plasma_frequency_eV": 1.97, "rms_fermi_velocity_1e5_m_per_s": 5.57, "resistivity_times_mean_free_path_1e-16_ohm_m2": 73.3, "lowest_plasma_frequency_eV": 0.03, "highest_plasma_frequency_eV": 3.41, "resistivity_times_mean_free_path_along_best_axis_1e-16_ohm_m2": 24.5, "resistivity_times_mean_free_path_along_worst_axis_1e-16_ohm_m2": null}, "structure": {"cell": {"a": 7.683, "b": 6.258, "c": 10.449, "beta": 109.13}, "sites": [["Cs", "2e", 0.2121, 0.25, 0.0486], ["Li", "2e", 0.7359, 0.25, 0.6815], ["Pa", "2e", 0.2716, 0.25, 0.5606], ["Te", "2e", 0.5306, 0.25, 0.8387], ["Te", "2e", 0.5615, 0.25, 0.4153], ["Te", "4f", 0.0209, 0.5084, 0.6895]], "relaxed_in": "r²SCAN+rVV10", "starting_structure": "a calculated one from the Alexandria database"}, "ground_state": {"method": "r²SCAN+rVV10", "program": "dft", "energy_above_hull_meV_per_atom": 56, "magnetic_order": "none"}, "notes_on_the_results": {"notes": ["The plasma frequency is 3.41 eV along b, 0.18 along a and 0.03 normal to the ab plane, with a root mean square of 1.97. On their own k-mesh, these sums have 0.16 states per eV and atom at the Fermi level.", "The resistivity times λ is 24.5 × 10⁻¹⁶ Ω m² along b, 6000 along a and over 100000 normal to the ab plane, with a harmonic mean of 73.3. A product of over 999 isn't given as a value, since it is only rough, and the k-mesh's noise can make it far too low.", "A plasma frequency under 0.2 eV may be mostly the k-mesh's noise.", "Its free electrons move almost only along one direction. Such a metal often opens a gap by a Peierls distortion, which needs a larger cell or less symmetry than the relaxation allows.", "The remaining notes are on the crystal's structure and ground state.", "Spin–orbit coupling takes the ground state's density of states at the Fermi level from 0.16 to 0.26 per eV per atom."]}, "run_times": {"this_property": ["r²SCAN+rVV10 single point with band energies, 5 runs (14 atoms, 96 k-points): from 16 s (bands at 140 k-points) to 66 s (bands at 320 k-points) on 16 vCPUs, summing to 3.2 min.", "BoltzTraP2, band interpolation and Boltzmann transport, 3 runs (14 atoms, 8 bands): from 3 s (53 irreducible k-points) to 4 s (351 irreducible k-points) on 4 vCPUs (AMD EPYC), summing to 10 s.", "Together these used 52 vCPU-minutes."]}}